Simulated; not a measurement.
{"material": "amorphous AlTaO₄ on monolayer WS₂", "family": "amorphous insulators on monolayer channels", "design": {"channel": "WS2", "host": "Ta", "guest": "Al", "share": 0.5, "nitrogen": 0}, "what": "one cell of amorphous AlTaO₄", "formula": "Al18Ta18O72", "method": "Quenched from the melt with the learned potential PET-MAD, which also gave the vibrations, and relaxed with its cell in r²SCAN (our DFT code). The gap with vibrations is from one snapshot, so its difference from the gap at rest is noisy. A gap is at Γ. It passes over one filled level for every 20 anions, and up to as many empty ones that are spread over fewer than ten atoms. The optical permittivity is from r²SCAN in VASP.", "check_against_measurements": {"summary": "This method failed its check, against 20 barriers for holes by photoemission on MoS₂ and WS₂ of one or more layers. A change of insulator was 1.31 eV off (root mean square), where 0.5 was allowed and predicting no change gives 1.28. The values were 1.0 eV off, and the worst, one each of TiO₂ and ZnO, 2.5 eV. Three changes of channel on silica were 0.95 eV off, against 0.57. Six conduction edges by internal photoemission were from 0.4 eV too low to 1.4 eV too high. These figures are from before hydrogen was tethered to the anions in the melt. The channel's gap, which the barrier for electrons subtracts, is unchecked, as are the density, the permittivity and the bonds.", "properties": {}}, "caveats": ["By our own rule, a cell is partly crystallised if its cations' strongest Bragg peak is over half a perfect crystal's. Glassy ones have 0.15 to 0.4 of it, and some lie between.", "The hybrid's gaps of these glasses can miss those of real films by about 2 eV either way. Silica's is 9.9 eV against a measured 8.9 (Afanas'ev and Stesmans, 2000)."], "quench_ps": 13.8, "partly_crystallised": false, "density_g_cm3": 5.367, "optical_permittivity_zz": 3.263, "gap_ev": {"r2scan": 4.123, "hse06": 5.279, "dielectric_dependent_pbe0": 6.609, "dielectric_dependent_pbe0_with_vibrations": 6.359}, "cations": {"Al": {"anions_around": 4.333, "median_bond_angstrom": 1.781}, "Ta": {"anions_around": 5.667, "median_bond_angstrom": 1.963}}, "largest_force_left_ev_angstrom": 0.033, "structure_from_learned_potential": {"lattice_angstrom": [[11.479, 0.0, 0.0], [0.0, 11.479, 0.0], [0.0, 0.0, 11.479]], "sites_fractional": [["Ta", 0.7658, 0.6503, 0.4781], ["Al", 0.4887, 0.7456, 0.4401], ["Ta", 0.9034, 0.8324, 0.6779], ["O", 0.2657, 0.0104, 0.3197], ["Al", 0.0537, 0.0078, 0.5383], ["O", 0.2409, 0.5003, 0.2255], ["Al", 0.1453, 0.2455, 0.0461], ["O", 0.4691, 0.6776, 0.8251], ["O", 0.4335, 0.1585, 0.426], ["O", 0.1114, 0.3862, 0.0888], ["O", 0.24, 0.6923, 0.7588], ["Ta", 0.8378, 0.5184, 0.2417], ["O", 0.5236, 0.3202, 0.5879], ["O", 0.927, 0.9088, 0.5171], ["O", 0.7596, 0.509, 0.3831], ["O", 0.7787, 0.7506, 0.6105], ["O", 0.8686, 0.3397, 0.2514], ["O", 0.4205, 0.8858, 0.4151], ["Al", 0.6528, 0.5538, 0.0689], ["Ta", 0.097, 0.5397, 0.1388], ["Al", 0.2606, 0.9109, 0.4537], ["Al", 0.1523, 0.3874, 0.5438], ["O", 0.4688, 0.2567, 0.0752], ["O", 0.1533, 0.7006, 0.1666], ["Ta", 0.0178, 0.1103, 0.7909], ["O", 0.4128, 0.0574, 0.9256], ["O", 0.6001, 0.0912, 0.8058], ["Al", 0.1574, 0.7885, 0.6675], ["Ta", 0.227, 0.8129, 0.0676], ["O", 0.3302, 0.9305, 0.0947], ["O", 0.002, 0.5359, 0.2758], ["O", 0.9722, 0.0058, 0.9084], ["O", 0.31, 0.4776, 0.8964], ["O", 0.9273, 0.5345, 0.0788], ["O", 0.2718, 0.8045, 0.5677], ["Ta", 0.3171, 0.5228, 0.3648], ["O", 0.0374, 0.7279, 0.586], ["Ta", 0.5997, 0.235, 0.7023], ["O", 0.5769, 0.7008, 0.0593], ["Ta", 0.4061, 0.7757, 0.7119], ["Ta", 0.7751, 0.0258, 0.2723], ["O", 0.0626, 0.9178, 0.6964], ["O", 0.93, 0.9835, 0.2552], ["O", 0.9148, 0.4596, 0.8412], ["O", 0.7242, 0.341, 0.7205], ["Ta", 0.9164, 0.6058, 0.9218], ["Ta", 0.4168, 0.3617, 0.9528], ["O", 0.043, 0.4104, 0.6454], ["O", 0.3297, 0.915, 0.7607], ["O", 0.3196, 0.6856, 0.9988], ["O", 0.2116, 0.0289, 0.5485], ["Ta", 0.1103, 0.0337, 0.2557], ["O", 0.4043, 0.6568, 0.3505], ["O", 0.7217, 0.8931, 0.1775], ["O", 0.8752, 0.2984, 0.5249], ["O", 0.6915, 0.1372, 0.6044], ["O", 0.8983, 0.7812, 0.0228], ["O", 0.0541, 0.1013, 0.4083], ["O", 0.8326, 0.1313, 0.3998], ["O", 0.0335, 0.1861, 0.2151], ["O", 0.4172, 0.1289, 0.6775], ["Al", 0.2315, 0.6073, 0.8858], ["O", 0.8084, 0.945, 0.7421], ["O", 0.7377, 0.1491, 0.1802], ["Al", 0.2707, 0.139, 0.6388], ["Ta", 0.7288, 0.7874, 0.057], ["Al", 0.006, 0.8906, 0.9978], ["O", 0.6361, 0.719, 0.4134], ["O", 0.5019, 0.3121, 0.8314], ["O", 0.0804, 0.3404, 0.4146], ["O", 0.6889, 0.8809, 0.9351], ["O", 0.0426, 0.2227, 0.9354], ["O", 0.5397, 0.8913, 0.7385], ["Al", 0.6673, 0.9537, 0.8005], ["Ta", 0.9679, 0.2456, 0.3565], ["Al", 0.4654, 0.6445, 0.9698], ["O", 0.9339, 0.7184, 0.8015], ["O", 0.9621, 0.1022, 0.6227], ["O", 0.9127, 0.2427, 0.7705], ["O", 0.1151, 0.8775, 0.3935], ["O", 0.5145, 0.4998, 0.0097], ["O", 0.2222, 0.5152, 0.4946], ["O", 0.0925, 0.9228, 0.1272], ["O", 0.0938, 0.5929, 0.9587], ["O", 0.2098, 0.1258, 0.1284], ["O", 0.4813, 0.7104, 0.5847], ["Al", 0.8294, 0.1504, 0.5539], ["Al", 0.767, 0.2922, 0.1361], ["Al", 0.4478, 0.0189, 0.7801], ["Ta", 0.3723, 0.1138, 0.0642], ["O", 0.2842, 0.2523, 0.9737], ["O", 0.4102, 0.3956, 0.3864], ["O", 0.4785, 0.0657, 0.1881], ["O", 0.7506, 0.6443, 0.176], ["O", 0.267, 0.2811, 0.5661], ["O", 0.8092, 0.2917, 0.9974], ["Al", 0.92, 0.3133, 0.9078], ["Al", 0.0025, 0.7898, 0.4483], ["O", 0.1345, 0.8289, 0.9369], ["O", 0.8192, 0.5321, 0.5975], ["Al", 0.4096, 0.2911, 0.4976], ["O", 0.7527, 0.6127, 0.9558], ["Ta", 0.4726, 0.0305, 0.3436], ["Ta", 0.8785, 0.397, 0.6606], ["O", 0.631, 0.005, 0.3678], ["O", 0.1694, 0.1399, 0.7541], ["O", 0.8888, 0.7064, 0.3884], ["O", 0.705, 0.4342, 0.1512]]}, "structure_after_r2scan": {"lattice_angstrom": [[11.131, -0.133, -0.102], [-0.133, 11.47, 0.302], [-0.102, 0.302, 11.871]], "sites_fractional": [["Ta", 0.7748, 0.6473, 0.4794], ["Al", 0.4933, 0.7493, 0.4454], ["Ta", 0.9038, 0.8328, 0.6804], ["O", 0.2807, 0.0187, 0.3296], ["Al", 0.0476, 0.0297, 0.5377], ["O", 0.2517, 0.4975, 0.2157], ["Al", 0.1371, 0.235, 0.0591], ["O", 0.4759, 0.6696, 0.8196], ["O", 0.4478, 0.1684, 0.4258], ["O", 0.1101, 0.3792, 0.0936], ["O", 0.2409, 0.6997, 0.7637], ["Ta", 0.8366, 0.5076, 0.238], ["O", 0.52, 0.325, 0.5883], ["O", 0.9379, 0.9181, 0.5186], ["O", 0.7729, 0.5136, 0.3799], ["O", 0.7833, 0.7562, 0.6014], ["O", 0.8684, 0.3321, 0.2378], ["O", 0.4278, 0.891, 0.4275], ["Al", 0.652, 0.5491, 0.0676], ["Ta", 0.0992, 0.533, 0.1329], ["Al", 0.2674, 0.915, 0.4624], ["Al", 0.1405, 0.3827, 0.5314], ["O", 0.4933, 0.2444, 0.0477], ["O", 0.1619, 0.6941, 0.1628], ["Ta", 0.0132, 0.1056, 0.7884], ["O", 0.3949, 0.047, 0.9251], ["O", 0.5939, 0.0892, 0.8134], ["Al", 0.1769, 0.8323, 0.6949], ["Ta", 0.2368, 0.8087, 0.0674], ["O", 0.3432, 0.9226, 0.1094], ["O", 0.0051, 0.5306, 0.2676], ["O", 0.9669, 0.0083, 0.9142], ["O", 0.3065, 0.4814, 0.8994], ["O", 0.9238, 0.5299, 0.0768], ["O", 0.2789, 0.8137, 0.5791], ["Ta", 0.3147, 0.5296, 0.3563], ["O", 0.0513, 0.7572, 0.6117], ["Ta", 0.5899, 0.2321, 0.7031], ["O", 0.5734, 0.6941, 0.0546], ["Ta", 0.4123, 0.7715, 0.7081], ["Ta", 0.7704, 0.0133, 0.2702], ["O", 0.0557, 0.9417, 0.7147], ["O", 0.9325, 0.9793, 0.2656], ["O", 0.9166, 0.4562, 0.843], ["O", 0.7155, 0.3381, 0.733], ["Ta", 0.9118, 0.5964, 0.9199], ["Ta", 0.4168, 0.3591, 0.9434], ["O", 0.0392, 0.4035, 0.637], ["O", 0.3145, 0.9087, 0.7591], ["O", 0.3234, 0.6887, 0.9912], ["O", 0.2085, 0.03, 0.5536], ["Ta", 0.119, 0.019, 0.2555], ["O", 0.3983, 0.6701, 0.3575], ["O", 0.721, 0.8914, 0.1709], ["O", 0.8401, 0.311, 0.5344], ["O", 0.6801, 0.1361, 0.6093], ["O", 0.898, 0.7792, 0.0252], ["O", 0.0653, 0.0962, 0.3965], ["O", 0.8336, 0.1357, 0.3987], ["O", 0.042, 0.1763, 0.2008], ["O", 0.4141, 0.1271, 0.6807], ["Al", 0.2294, 0.6114, 0.8857], ["O", 0.8092, 0.9494, 0.7385], ["O", 0.7408, 0.1425, 0.1809], ["Al", 0.2663, 0.1447, 0.6377], ["Ta", 0.7282, 0.7862, 0.0561], ["Al", 0.0074, 0.8918, 0.0017], ["O", 0.6411, 0.718, 0.4128], ["O", 0.4812, 0.3132, 0.8166], ["O", 0.0604, 0.3292, 0.4129], ["O", 0.6871, 0.8804, 0.9334], ["O", 0.0446, 0.2186, 0.9381], ["O", 0.5339, 0.8948, 0.7416], ["Al", 0.6689, 0.9577, 0.8015], ["Ta", 0.9687, 0.2288, 0.3345], ["Al", 0.4659, 0.6361, 0.9608], ["O", 0.9244, 0.7194, 0.8057], ["O", 0.9584, 0.1205, 0.6139], ["O", 0.9085, 0.239, 0.7729], ["O", 0.1308, 0.8713, 0.3862], ["O", 0.5163, 0.4924, 0.0028], ["O", 0.2072, 0.5117, 0.4724], ["O", 0.0931, 0.9157, 0.1318], ["O", 0.0932, 0.5948, 0.9613], ["O", 0.2193, 0.1124, 0.1321], ["O", 0.4874, 0.7096, 0.5877], ["Al", 0.8161, 0.1592, 0.5471], ["Al", 0.7584, 0.2875, 0.1276], ["Al", 0.4361, 0.0149, 0.7866], ["Ta", 0.38, 0.1101, 0.0603], ["O", 0.2838, 0.251, 0.9885], ["O", 0.4165, 0.4093, 0.3859], ["O", 0.4811, 0.0785, 0.1953], ["O", 0.7502, 0.6371, 0.1703], ["O", 0.2632, 0.2805, 0.5528], ["O", 0.8048, 0.292, 0.9951], ["Al", 0.9185, 0.3048, 0.9057], ["Al", 0.0182, 0.7992, 0.467], ["O", 0.1386, 0.8392, 0.9422], ["O", 0.8118, 0.5354, 0.6037], ["Al", 0.412, 0.2972, 0.49], ["O", 0.7471, 0.6078, 0.9535], ["Ta", 0.4686, 0.0399, 0.3462], ["Ta", 0.87, 0.3925, 0.661], ["O", 0.6341, 0.9967, 0.3677], ["O", 0.1675, 0.1498, 0.7509], ["O", 0.91, 0.7086, 0.4082], ["O", 0.6963, 0.4256, 0.1513]]}, "run_times": ["r²SCAN and HSE06 on the channel in our DFT code, 2 runs (3 to 12 atoms): 22 to 28 s each on 16 vCPUs (AMD EPYC, Intel Xeon).", "melt, quench and vibrations of the glass with PET-MAD, 6 runs (108 atoms): 1,697 to 1,790 s each on 4 vCPUs (AMD EPYC).", "r²SCAN relaxation of the glass in our DFT code, 6 runs (108 atoms): 125 to 575 s each on 16 vCPUs (AMD EPYC).", "levels of the glass in our DFT code, once with HSE06 and twice with dielectric-dependent PBE0, 6 runs (108 atoms): 189 to 618 s each on 16 vCPUs (AMD EPYC, Intel Xeon).", "melt and quench of the film with PET-MAD, 16 runs (132 atoms): 754 to 1,590 s each on 4 vCPUs (Intel Xeon).", "relaxation of the sheet on the film with PET-MAD and D3, 16 runs (168 atoms): 321 to 772 s each on 4 vCPUs (AMD EPYC).", "r²SCAN+rVV10 relaxation of the stack in our DFT code, 16 runs (168 atoms): 78 to 304 s each on 16 vCPUs (AMD EPYC, Intel Xeon)."]}